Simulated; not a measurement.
{"formula": "Sr2NiAgAs2", "space_group": "P-6m2", "property": "optical response and colour of a metal", "method": {"name": "r²SCAN", "program": "dft", "known_error": "In our tests on 21 metals, its reflectance near 633 nm missed the measured one by 4 percentage points in the median, but by 19 to 28 in copper, TiN and AuAl₂, and in an earlier test by 38 in VN."}, "notes": ["The spectrum is that of independent particles, without local fields or spin–orbit coupling. The free electrons' damping isn't calculated, but taken as 0.1 eV. The transitions between bands are smeared by 0.1 eV, and their lifetimes, which would smooth peaks and dips, are left out.", "A reflectance is a flat surface's at normal incidence, and the colour is that of its mirror reflection in daylight. They and ε are means over polarisations. The film is free-standing and has that mean ε, and the sunlight is AM1.5G. The sphere is far smaller than the wavelength, and a value for a range is a mean over photon energy. The dip is the lowest clear local minimum from 390 to 750 nm, and its place is only rough.", "These are the figures of the magnetic order that is given, and can change much with that order. The plasma energy and colour can be far off if the moments are false.", "The lowest plasmon is taken as the first energy at which ε₁ rises through zero with an ε₂ under 2, or under 5 if that zero is sharp. The strongest peak of energy loss can lie far higher. Over 8 eV ε₁ often grazes zero, so the plasmon can be many eV wide, and another zero could have counted. Its energy hasn't been tested against measurement."], "caution": "The crystal's structure or ground state is in some doubt; see the notes after the results.", "structure": {"cell": {"a": 4.303, "c": 8.752}, "sites": [["Sr", "2g", 0, 0, 0.2401], ["Ni", "1c", "1/3", "2/3", 0], ["Ag", "1f", "2/3", "1/3", 0.5], ["As", "1d", "1/3", "2/3", 0.5], ["As", "1e", "2/3", "1/3", 0]], "relaxed_in": "r²SCAN", "starting_structure": "a calculated one from the Open Quantum Materials Database"}, "values": {"unscreened_plasma_energy_of_free_electrons_eV": 3.16, "least_unscreened_plasma_energy_over_polarisations_eV": 0.42, "polarisation_of_plasmon_and_onset": "across c", "lowest_plasmon_eV": 12.93, "interband_onset_eV": null, "reflectance_percent": {"450 nm": 36, "550 nm": 32, "633 nm": 31, "650 nm": 30}, "permittivity_at_633_nm": {"ε1": 8.5, "ε2": 6.7}, "dip_in_reflectance": {"wavelength_nm": 730, "reflectance_percent": 25}, "interband_ε2": {"0.5 eV": 17, "0.75 eV": 17, "1 eV": 3.8, "1.25 eV": 3.2, "1.5 eV": 4.8, "2 eV": 7.1, "3 eV": 9.1, "5 eV": 6.4}, "colour_CIELAB": {"L*": 64, "a*": 3, "b*": -4, "C*": 5}, "sunlight_absorbed_by_an_opaque_piece_percent": 61, "daylight_through_a_10_nm_film_percent": 46, "width_of_hyperbolic_range_eV": 0.49, "absorption_of_a_small_sphere_in_water_um2_per_um3": {"400 to 700 nm": 13, "700 to 1350 nm": 11}, "mean_interband_ε2_from_800_to_2500_nm": 9.9}, "ground_state": {"method": "r²SCAN", "program": "dft", "energy_above_hull_meV_per_atom": 68, "magnetic_order": "ferromagnetic", "kind_of_order_is_decided_in_this_method": false}, "notes_on_the_results": {"notes": ["The free electrons' plasma energy is 3.16 eV (3.9 across c and 0.4 along c). The plasmon is given for light polarised across c, where the crystal conducts best. That polarisation's ε₁ first rises through zero at 1.41 eV, but with an ε₂ of 4.8 that is too damped to count as a plasmon. With such a loss a zero counts only if its width is under a fifth of its energy, and this one's width is 0.67 eV. The lowest zero that is sharp, or has little loss, is the plasmon at 12.93 eV.", "Up to 8 eV, the mean ε₂ of the transitions between bands has local peaks of 32 at 0.6 eV, 10 at 2.8 eV and 7.0 at 5.7 eV. For light polarised across c, the ε₂ of the transitions between bands is already over 1 at 0.3 eV, the lowest energy that is looked at, so no onset is given. A clear window, in which it stays under 1 just above the plasmon, is looked for only where the plasmon lies under 5 eV.", "At 633 nm, depending on the polarisation, it reflects 30% across c and 35% along c, a contrast of 5 points.", "Between 0.5 and 5 eV, a small sphere of it in water absorbs with its most prominent peak at 1.23 eV, where its cross-section for each volume is 21 μm² per μm³ and ε is −3.5 + 4.2i for the polarisation that absorbs most. By 5 eV that cross-section has risen further, to 47. The sphere's plasmon needs ε₁ near −3.5 and a small ε₂.", "From 0.72 eV to 1.21 eV the crystal is hyperbolic: ε₁ is negative for one polarisation and positive for another, and in both larger in size than ε₂. The loss matters least at 1.04 eV, where ε is −12 + 5.8i across c and 12 + 0.73i along c. Its lower end is set by the negative ε₁, and just beyond it ε is −37 + 38i across c. Its upper end is set by the negative ε₁, and just beyond it ε is −3.9 + 4.2i across c.", "The remaining notes are on the crystal's structure and ground state.", "The magnetic order is undecided, since the lowest states are too close to rank with confidence. DFT often gives a metal weak moments that the real one lacks, so this one's may not be real."]}, "run_times": {"this_property": ["r²SCAN single point with independent-particle optics (6 atoms, 864 k-points, 99 bands, k·p interpolation between the k-points, spin-polarised): 3.4 min on 4 vCPUs (AMD EPYC)."]}}